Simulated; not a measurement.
{"formula": "CdSn3I6Br2", "space_group": "C2/m", "property": "relaxed structure and formation energy", "method": {"name": "r²SCAN+rVV10", "program": "our DFT code"}, "notes": ["A learned potential took the relaxation's first steps, and DFT finished it. No distortion of lower symmetry was looked for, except any that an order of spins or orbitals brings, so the crystal may be unstable against one.", "The values with spin–orbit coupling rest on a further run, with no atom moved. All the others leave it out. In our tests on six compounds, our DFT code and VASP differed by 0.01 eV per atom on average in the coupling's effect on the formation energy.", "The hull is built from a list of measured and predicted phases of these elements, in the same method. Most of those were relaxed by a learned potential and then loosely by DFT, which in a few left the potential's cell as it was.", "A label such as Sn1 counts that element's sites, in the structure's order.", "Our list of phases has no other structure of this formula, so none was compared.", "The gap of a halide in r²SCAN+rVV10 is typically 25 to 35% too narrow, by our tests."], "values": {"formation_energy_eV_per_atom": -0.6, "energy_above_hull_meV_per_atom": 55, "cohesive_energy_eV_per_atom": 2.55, "band_gap_eV": 1.58, "gap_is_direct": false, "least_direct_gap_eV": 1.87, "density_g_per_cm3": 5.02, "volume_Å3_per_atom": 38.32, "magnetic_order": "none", "formation_energy_with_spin_orbit_eV_per_atom": -0.583, "band_gap_with_spin_orbit_eV": 1.5, "least_direct_gap_with_spin_orbit_eV": 1.7, "dimensions_of_bonding": 3, "is_polar": false, "nearest_neighbours_Å": {"Cd–I": 2.98, "Sn–Br": 2.98}, "neighbours": {"Cd": "6 I (2 at 2.98 and 4 at 3.02 Å) [CdI₆ octahedron]", "Sn1": "2 Br at 2.98 Å and 4 I at 3.16 Å [SnBr₂I₄ octahedron, angles 87 to 93°]", "Sn2": "2 Br at 3.00 Å and 4 I (2 at 3.14 and 2 at 3.15 Å) [SnBr₂I₄ octahedron, angles 87 to 93°]", "I1": "1 Cd at 2.98 Å and 2 Sn at 3.15 Å", "I2": "1 Cd at 3.02 Å and 2 Sn at 3.14 and 3.16 Å", "Br": "3 Sn (1 at 2.98 and 2 at 3.00 Å)"}, "lowest_mixture_of_other_formulas": [{"formula": "SnI2", "space_group": "P3m1", "share_of_atoms": 0.75, "formation_energy_eV_per_atom": -0.523, "structure_is_by_analogy": true}, {"formula": "CdBr2", "space_group": "P6_3mc", "share_of_atoms": 0.25, "formation_energy_eV_per_atom": -1.048, "structure_is_from": "the Materials Project"}], "energy_above_that_mixture_meV_per_atom": 55}, "structure": {"cell": {"a": 15.146, "b": 8.701, "c": 7, "beta": 94.39}, "sites": [["Cd", "2a", 0, 0, 0], ["Sn", "2d", 0, 0.5, 0.5], ["Sn", "4e", 0.25, 0.25, 0], ["I", "4i", 0.148, 0, 0.7422], ["I", "8j", 0.0877, 0.2454, 0.2535], ["Br", "4i", 0.3321, 0, 0.249]], "relaxed_in": "r²SCAN+rVV10", "before_relaxation": {"source": "a calculated one from the Alexandria database", "space_group": "C2/m", "cell": {"a": 15.425, "b": 8.88, "c": 7.113, "beta": 94.22}, "sites": [["Cd", "2a", 0, 0, 0], ["Sn", "2d", 0, 0.5, 0.5], ["Sn", "4e", 0.25, 0.25, 0], ["I", "4i", 0.1471, 0, 0.7515], ["I", "8j", 0.0882, 0.2452, 0.2545], ["Br", "4i", 0.3344, 0, 0.2417]]}}, "notes_on_the_results": {"notes": ["Through its 6 I, Cd shares edges with 4 Sn, and corners with 4 Sn. Through its 4 I and 2 Br, Sn1 shares corners with 4 Cd and 8 Sn (Sn–Br/I–Sn 130 to 133°). Through its 4 I and 2 Br, Sn2 shares edges with 2 Cd and 2 Sn, and corners with 4 Sn (Sn–Br/I–Sn 130 to 133°).", "The formation energy is relative to hcp Cd, grey Sn, solid I₂ and solid Br₂.", "No moments survive from a start with parallel spins.", "The band gap is indirect, from the zone-boundary point k = (0.5, 0.5, 0) to the zone-boundary point k = (1, 0, −0.5). The least direct gap lies at the zone-boundary point k = (1, 0, −0.5). Here k is in the reciprocal axes of the conventional cell."], "on_the_method": {"known_error": "On compounds with a large volume per atom in our tests, it missed measured formation enthalpies by 0.06 eV per atom and volumes by 1.7% on average. Its competing phases and elements may have used any of our builds. Put on one zero, their energies agreed within 0.13 meV per atom in nine of ten, but about one magnetic run in fifty ended in another state."}}, "run_times": {"relaxation_and_ground_state": ["The learned potential PET-MAD, first guess at the structure, which DFT may not use (12 atoms): 13 s on 4 vCPUs (Intel Xeon).", "Our DFT code, r²SCAN+rVV10 single point, 2 runs (12 atoms): 13 s (18 k-points) and 31 s (24 k-points, spin-polarised) on 4 vCPUs (Intel Xeon).", "Our DFT code, r²SCAN+rVV10 relaxation, 2 runs (12 atoms): 7 s (24 k-points, 6 steps) and 19 s (90 k-points, 2 steps) on 16 vCPUs.", "Our DFT code, r²SCAN+rVV10 single point with band energies, 2 runs (12 atoms, 24 k-points): 8 s (bands at 40 k-points) and 18 s (bands at 66 k-points) on 16 vCPUs (Intel Xeon).", "Our DFT code, r²SCAN+rVV10 single point with band energies, 2 runs (12 atoms, 24 k-points, bands at 15 k-points): 19 to 26 s each on 4 vCPUs (Intel Xeon).", "Our DFT code, r²SCAN+rVV10+SOC single point with band energies (12 atoms, 18 k-points, bands at 11 k-points): 25 s on 16 vCPUs (Intel Xeon).", "Together these used 27 vCPU-minutes."]}}